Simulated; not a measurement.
{"formula": "SrCa2Ag9", "space_group": "R-3m", "property": "orbital make-up of the electronic states", "method": {"name": "r²SCAN, with Löwdin's projections of the states", "program": "our DFT code", "known_error": "In our tests on 61 crystals, our DFT code and VASP agreed within 0.05 eV on a centre and 1 point on a share nine times in ten, but another choice of orbitals often changes a share by 10 to 60% of itself, and typically moves a centre by 0.1 eV, or by 0.3 for an early metal's d and 0.7 for a metal's p."}, "notes": ["Our DFT code projects the states on free atoms' orbitals, made orthogonal by Löwdin's method, and our own script averages over energy, so counts and shares are approximate.", "A shell's centre is the mean energy of the middle 80% of its filled states, over all its element's atoms, and its marks are the means around their 10% and 90% points. Its count includes its share of the bonds, so a formally empty shell has one too.", "Energies are from the Fermi level, and states are counted down to −12 eV. A shell may have gaps between its marks, so its centre is a mean and needn't be a level. Weight in a distant band can pull a mark far out, and the centre too.", "Densities of states are of both spins, and are converged to about 5%, except beside narrow peaks and in dips. Those at the Fermi level are averaged over about 0.1 eV, so beside a steep edge they take in its tail.", "The empty d shells of Sr and Ca are projected on for the shares, and not for the counts.", "The d shells of Sr and Ca are wide enough to take in part of the neighbours' states, so their weight at the Fermi level can be too high."], "caution": "Some of these results are doubtful; see the notes after them.", "structure": {"cell": {"a": 5.71, "c": 27.705}, "sites": [["Sr", "3a", 0, 0, 0], ["Ca", "6c", 0, 0, 0.1429], ["Ag", "3b", 0, 0, 0.5], ["Ag", "6c", 0, 0, 0.333], ["Ag", "18h", 0.1656, 0.8344, 0.249]], "relaxed_in": "r²SCAN", "starting_structure": "a calculated one from the Alexandria database"}, "values": {"filled_shells": {"Ag 4d": {"electrons_per_atom": 9.9, "centre_eV": -4.95, "lower_mark_eV": -6.0, "upper_mark_eV": -3.8}}, "states_at_the_fermi_level_per_eV_per_atom": 0.32, "mean_states_per_eV_per_atom_in_ranges_from_the_fermi_level": {"−1.5 to 0 eV": 0.31, "−0.3 to 0 eV": 0.37, "0 to 0.3 eV": 0.41, "0 to 1.5 eV": 0.5}, "shares_at_the_fermi_level_percent": {"Ca 3d": 23, "Sr 4d": 12, "Ag 4d": 9, "the rest": 57}, "states_at_the_fermi_level_per_eV_per_atom_of_its_element": {"Sr 4d": 0.44, "Ca 3d": 0.43, "Ag 4d": 0.038}}, "ground_state": {"method": "r²SCAN", "program": "our DFT code", "energy_above_hull_meV_per_atom": 6, "magnetic_order": "none"}, "notes_on_the_results": {"notes": ["Within 1.5 eV of the Fermi level the density of states, per eV and atom and averaged over about 0.1 eV, is highest (0.59) at +0.85 eV. Within 1.5 eV of the Fermi level it is lowest (0.24) at −1.15 eV.", "The rest of the states lies in shells that aren't named, such as most elements' outer s, or in no orbital, as between the atoms. At the Fermi level it is so large that the named shells are a poor description. Most metals' empty p shells aren't projected on, so their neighbours' counts and shares take in part of that weight."]}, "run_times": {"this_property": ["Our DFT code, r²SCAN single point with density of states, 2 runs (12 atoms, 7×7×7 k-mesh, 14×14×14 k-mesh for the density of states): 60 to 62 s each on 16 vCPUs.", "Of these, the runs added for the analysis of the shells (methods run: r²SCAN) used 16 vCPU-minutes.", "Of these, the runs added for the analysis of the Fermi level (methods run: r²SCAN) used 17 vCPU-minutes.", "A calculation may also rest on runs that weren't added for it."]}}